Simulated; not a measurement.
{"material": "Cr(110) on LaGaO₃(010) (orthorhombic perovskite structure)", "family": "metal films on oxides and halides", "design": {"metal": "Cr(110)", "substrate": "LaGaO3(010)"}, "interface": "Cr(110) on LaGaO₃(010) (orthorhombic perovskite structure)", "metal_structure": "bcc", "model": "A clean film on a clean face, at 0 K. It is strained to a common cell with at least six of its atoms to a layer, and never to a smaller one or a multiple of that, even where the two lattices match, so it usually meets the face at many different sites. The work of adhesion is the work to part them, or twice the metal's surface energy if that is less. The contact angle follows from it by the Young–Dupré equation.", "method": "r²SCAN+rVV10 with PAW at 450 eV, in our DFT code. The learned potential PET-MAD searched for the face's reconstruction and the film's placing, and DFT relaxed the lowest that it found, with the ceramic's lower half held and the film's outer layers rigid. There is no dipole correction. The ceramic's surface energy is that of the lowest reconstruction that PET-MAD found in short searches of the face's smallest cell and of larger ones, by r²SCAN+rVV10 in our DFT code, with its own PAW datasets and a smooth cutoff centred on 540 eV. It was relaxed on the slab's top, and the underside's share was taken off, so that the value is for a slab with it on both faces. A longer search might lower it. Each material's crystal, the ceramic's surface energy, the metal's and an insulator's band edges were calculated once beforehand, and aren't among this design's timed runs. The crystals and edges are from our DFT code, and a surface energy whose method isn't given above is from our DFT code.", "check_against_measurements": {"summary": "The work of adhesion was compared with published wetting, mostly read at second hand (Harding 1970, Ogino 1973, Li 1992, Gladkikh 2015, and others). Nearly all is of liquid drops, whose works were divided by 0.78, the median ratio of the liquids' measured tensions to the calculated surface energies. On 46 pairs, changes were 0.73 J/m² off, against 0.84 for predicting none, but changes of substrate alone were no better than predicting none, and Fe, Co and Ni on silica came out about 1 J/m² too low. So the least change is supported only for a change of metal. A single contact angle, fitted to all pairs, does better, at 0.60. Pairs that reacted in the laboratory were left out, though some are allowed here, such as Ti on MgO. The angle was not scored, and the height and the barrier are unchecked. Three pairs that were found later, on Y₂O₃ and BaTiO₃, were missed by 0.4 to 0.6 J/m², and leave those figures nearly as they are. Only 16 of the listed crystals were compared, so the rest are unchecked, as are films of Sb, Bi and compounds.", "properties": {"work of adhesion": {"bar": "missed, with an error in a change of 0.73 J/m² where at most 0.45 was allowed, and 73% of signs right where 80% were needed", "least_change_taken_as_resolved": "0.8 J/m²"}}, "failed": {"a work of adhesion's change between two substrates": "an error in a change of 0.68 J/m², against a bar of 0.45 and 0.60 for predicting no change"}}, "warnings": ["This face is polar, so half of its outermost plane was moved to the slab's other side. A real one may be compensated otherwise.", "This method makes chromium far too magnetic, with 2.4 to 2.8 μB inside test films and a lattice constant of 2.945 Å in our DFT code, and 2.7 μB and 2.950 Å for the crystal in VASP, against a measured 0.62 μB and 2.884 Å (as quoted by Harris-Lee et al. 2021, arXiv:2103.02532). Held nonmagnetic, in cells of other strains, its surface energy was a quarter higher, and its work to part about 0.1 J/m² higher on three oxides and 1.0 higher on one nitride. So its values needn't be real chromium's.", "The pair was screened for reactions by a potential with no spin, which can miss this metal's."], "caution": "Some of these results are doubtful; see the notes after them.", "work_of_adhesion_J_per_m2": null, "work_to_part_J_per_m2": null, "work_to_part_before_sides_relax_J_per_m2": null, "work_to_part_by_PET_MAD_J_per_m2": null, "given_back_as_sides_relax_J_per_m2": null, "contact_angle_degrees": null, "metal_surface_energy_J_per_m2": 3.13, "ceramic_surface_energy_mean_of_both_faces_J_per_m2": 1.6, "first_layer_above_highest_ceramic_atom_angstrom": 1.26, "first_layer_to_nearest_ceramic_atom": {"Cr–Ga": {"least_angstrom": 2.25, "mean_angstrom": 2.84, "film_atoms": 16, "film_atoms_near_the_least": 4, "near_means_within_angstrom": 0.35}, "Cr–O": {"least_angstrom": 1.93, "mean_angstrom": 2.22, "film_atoms": 16, "film_atoms_near_the_least": 13, "near_means_within_angstrom": 0.35}, "Cr–La": {"least_angstrom": 3.49, "mean_angstrom": 3.94, "film_atoms": 16, "film_atoms_near_the_least": 7, "near_means_within_angstrom": 0.35}}, "in_the_top_angstrom_of_a_cell_of_the_bare_face": "2 O and 1 Ga, for the reconstruction under the film", "area_angstrom2": 90.6, "film_principal_strains": [-0.013, -0.065], "angle_as_laid_between_film_shortest_in_plane_bond_and_face_shortest_repeat_degrees": 33.8, "k_mesh": [5, 2, 1], "electron_barrier_with_HSE06_edges_eV": null, "ceramic_HSE06_gap_on_its_mesh_eV": 5.53, "barrier_range_over_the_middle_atoms_eV": null, "barrier_definition": "The bulk's HSE06 conduction edge, lined up on the electrostatic potential at the slab's middle atoms, less the slab's r²SCAN+rVV10 Fermi level. The range is the span of those atoms' line-ups. That span is between single sites of a thin, relaxed slab, and isn't the mean's error. In 173 test designs the innermost atoms alone moved the mean by at most about 0.25 eV.", "bulk_HSE06_and_r2SCAN_edges_seconds_on_16_CPUs": 175, "crystals": ["LaGaO₃ is indexed in Pnma, with a = 5.481 Å, b = 7.755 Å, c = 5.508 Å, as DFT relaxed it. It started from the Crystallography Open Database's entry 1526869, which PET-MAD relaxed first."], "structure_relaxed_by_PET_MAD": {"cell_angstrom": [[-5.508, 0.0, 0.0], [0.0, -16.443, 0.0], [0.0, 0.0, 34.575]], "elements": ["Ga", "Ga", "Ga", "O", "O", "O", "O", "O", "O", "La", "La", "La", "La", "La", "La", "O", "O", "O", "O", "O", "O", "O", "O", "O", "O", "O", "O", "Ga", "Ga", "Ga", "Ga", "Ga", "Ga", "O", "O", "O", "O", "O", "O", "La", "La", "La", "La", "La", "La", "O", "O", "O", "O", "O", "O", "O", "O", "O", "O", "O", "O", "Ga", "Ga", "Ga", "Ga", "Ga", "Ga", "O", "O", "O", "O", "O", "O", "La", "La", "La", "La", "La", "La", "O", "O", "O", "O", "O", "O", "O", "O", "O", "O", "O", "O", "Ga", "Ga", "Ga", "Ga", "Ga", "Ga", "O", "O", "O", "O", "O", "O", "La", "La", "La", "La", "La", "La", "O", "O", "O", "O", "O", "O", "O", "O", "O", "O", "O", "O", "Ga", "Ga", "Ga", "Cr", "Cr", "Cr", "Cr", "Cr", "Cr", "Cr", "Cr", "Cr", "Cr", "Cr", "Cr", "Cr", "Cr", "Cr", "Cr", "Cr", "Cr", "Cr", "Cr", "Cr", "Cr", "Cr", "Cr", "Cr", "Cr", "Cr", "Cr", "Cr", "Cr", "Cr", "Cr", "Cr", "Cr", "Cr", "Cr", "Cr", "Cr", "Cr", "Cr", "Cr", "Cr", "Cr", "Cr", "Cr", "Cr", "Cr", "Cr", "Cr", "Cr", "Cr", "Cr", "Cr", "Cr", "Cr", "Cr", "Cr", "Cr", "Cr", "Cr", "Cr", "Cr", "Cr", "Cr"], "positions_angstrom": [[-3.056, -7.952, 5.793], [-3.056, -2.47, 5.793], [-3.056, -13.433, 5.793], [-4.305, -9.14, 6.017], [-4.305, -3.659, 6.017], [-4.305, -14.622, 6.017], [-2.626, -6.322, 5.5], [-2.626, -0.841, 5.5], [-2.626, -11.803, 5.5], [-2.765, -10.763, 7.557], [-2.765, -5.282, 7.557], [-2.765, -16.244, 7.557], [-0.005, -8.082, 7.788], [-0.005, -2.601, 7.788], [-0.005, -13.563, 7.788], [-0.364, -5.63, 7.71], [-0.364, -0.149, 7.71], [-0.364, -11.111, 7.71], [-2.316, -8.26, 7.572], [-2.316, -2.779, 7.572], [-2.316, -13.741, 7.572], [-3.9, -6.669, 9.303], [-3.9, -1.188, 9.303], [-3.9, -12.15, 9.303], [-4.266, -9.396, 9.35], [-4.266, -3.915, 9.35], [-4.266, -14.877, 9.35], [-2.745, -8.2, 9.644], [-2.745, -2.719, 9.644], [-2.745, -13.682, 9.644], [-5.502, -10.956, 9.578], [-5.502, -5.475, 9.578], [-5.502, -16.438, 9.578], [-1.515, -9.705, 9.857], [-1.515, -4.224, 9.857], [-1.515, -15.186, 9.857], [-1.212, -7.02, 9.954], [-1.212, -1.539, 9.954], [-1.212, -12.501, 9.954], [-2.72, -5.584, 11.526], [-2.72, -0.103, 11.526], [-2.72, -11.066, 11.526], [-0.019, -8.338, 11.596], [-0.019, -2.857, 11.596], [-0.019, -13.819, 11.596], [-5.131, -10.913, 11.536], [-5.131, -5.432, 11.536], [-5.131, -16.394, 11.536], [-3.13, -8.176, 11.57], [-3.13, -2.695, 11.57], [-3.13, -13.657, 11.57], [-1.256, -6.974, 13.217], [-1.256, -1.493, 13.217], [-1.256, -12.455, 13.217], [-1.498, -9.715, 13.217], [-1.498, -4.234, 13.217], [-1.498, -15.196, 13.217], [0.0, -10.962, 13.499], [0.0, -5.481, 13.499], [0.0, 0.0, 13.499], [-2.754, -8.222, 13.499], [-2.754, -2.74, 13.499], [-2.754, -13.703, 13.499], [-4.229, -9.49, 13.831], [-4.238, -4.012, 13.825], [-4.241, -14.976, 13.817], [-4.023, -6.752, 13.829], [-4.031, -1.277, 13.823], [-4.031, -12.229, 13.824], [-2.8, -10.849, 15.458], [-2.779, -5.374, 15.436], [-2.806, -16.353, 15.434], [-5.448, -8.11, 15.459], [-5.473, -2.646, 15.451], [-5.482, -13.584, 15.401], [-0.356, -5.516, 15.471], [-0.392, -0.07, 15.446], [-0.39, -10.959, 15.456], [-2.364, -8.277, 15.515], [-2.401, -2.804, 15.503], [-2.401, -13.771, 15.477], [-3.923, -6.658, 17.189], [-4.008, -1.214, 17.191], [-4.072, -12.225, 17.104], [-4.266, -9.438, 17.187], [-4.291, -3.961, 17.238], [-4.325, -14.962, 17.145], [-2.687, -8.244, 17.469], [-2.733, -2.754, 17.459], [-2.773, -13.724, 17.395], [-5.51, -10.934, 17.356], [-5.47, -5.491, 17.376], [-5.548, -0.018, 17.345], [-1.482, -9.758, 17.835], [-1.479, -4.274, 17.759], [-1.528, -15.243, 17.733], [-1.115, -7.017, 17.75], [-1.222, -1.513, 17.714], [-1.264, -12.444, 17.668], [-2.526, -5.693, 19.395], [-2.722, -0.174, 19.402], [-2.562, -11.27, 19.517], [0.176, -8.367, 19.399], [0.103, -2.795, 19.334], [0.052, -13.764, 19.149], [-5.112, -10.966, 19.398], [-5.274, -5.482, 19.528], [-5.263, -16.513, 19.45], [-3.037, -8.031, 19.376], [-3.072, -2.585, 19.377], [-3.155, -13.646, 19.285], [-5.994, -8.101, 21.695], [-5.964, -2.902, 21.687], [-6.638, -12.642, 21.114], [-2.016, -10.221, 21.686], [-1.689, -5.532, 21.743], [-1.916, -17.153, 21.665], [0.375, -11.396, 21.221], [0.668, -5.509, 21.32], [0.097, 0.482, 21.231], [-6.05, -21.947, 23.339], [-5.972, -17.849, 22.917], [-6.036, -13.818, 22.737], [-6.016, -26.066, 22.897], [-8.744, -21.948, 23.013], [-8.69, -17.826, 22.966], [-8.759, -13.771, 23.117], [-8.735, -26.03, 22.972], [-7.315, -23.848, 22.929], [-7.307, -20.048, 22.914], [-7.318, -15.679, 22.989], [-7.295, -11.776, 22.861], [-4.616, -24.044, 22.962], [-4.603, -19.869, 22.969], [-4.482, -15.823, 23.271], [-4.456, -11.675, 23.332], [-5.974, -24.052, 24.971], [-5.965, -19.861, 24.978], [-5.953, -15.778, 24.994], [-5.966, -11.7, 24.958], [-8.724, -24.016, 24.991], [-8.717, -19.889, 24.984], [-8.679, -15.818, 25.031], [-8.678, -11.662, 25.042], [-7.379, -21.954, 25.081], [-7.338, -17.858, 24.912], [-7.316, -13.726, 24.975], [-7.349, -26.057, 24.904], [-4.588, -21.958, 25.052], [-4.588, -17.878, 25.027], [-4.578, -13.743, 25.023], [-4.606, -26.038, 25.022], [-5.966, -21.958, 26.992], [-5.966, -17.847, 26.992], [-5.966, -13.736, 26.992], [-5.966, -26.069, 26.992], [-8.719, -21.958, 26.992], [-8.719, -17.847, 26.992], [-8.719, -13.736, 26.992], [-8.719, -26.069, 26.992], [-7.342, -24.013, 26.992], [-7.342, -19.902, 26.992], [-7.342, -15.792, 26.992], [-7.342, -11.681, 26.992], [-4.589, -24.013, 26.992], [-4.589, -19.902, 26.992], [-4.589, -15.792, 26.992], [-4.589, -11.681, 26.992], [-5.966, -24.013, 29.074], [-5.966, -19.902, 29.074], [-5.966, -15.792, 29.074], [-5.966, -11.681, 29.074], [-8.719, -24.013, 29.074], [-8.719, -19.902, 29.074], [-8.719, -15.792, 29.074], [-8.719, -11.681, 29.074], [-7.342, -21.958, 29.074], [-7.342, -17.847, 29.074], [-7.342, -13.736, 29.074], [-7.342, -26.069, 29.074], [-4.589, -21.958, 29.074], [-4.589, -17.847, 29.074], [-4.589, -13.736, 29.074], [-4.589, -26.069, 29.074]]}, "structure_relaxed_by_DFT": {"cell_angstrom": [[-5.508, 0.0, 0.0], [0.0, -16.443, 0.0], [0.0, 0.0, 34.575]], "elements": ["Ga", "Ga", "Ga", "O", "O", "O", "O", "O", "O", "La", "La", "La", "La", "La", "La", "O", "O", "O", "O", "O", "O", "O", "O", "O", "O", "O", "O", "Ga", "Ga", "Ga", "Ga", "Ga", "Ga", "O", "O", "O", "O", "O", "O", "La", "La", "La", "La", "La", "La", "O", "O", "O", "O", "O", "O", "O", "O", "O", "O", "O", "O", "Ga", "Ga", "Ga", "Ga", "Ga", "Ga", "O", "O", "O", "O", "O", "O", "La", "La", "La", "La", "La", "La", "O", "O", "O", "O", "O", "O", "O", "O", "O", "O", "O", "O", "Ga", "Ga", "Ga", "Ga", "Ga", "Ga", "O", "O", "O", "O", "O", "O", "La", "La", "La", "La", "La", "La", "O", "O", "O", "O", "O", "O", "O", "O", "O", "O", "O", "O", "Ga", "Ga", "Ga", "Cr", "Cr", "Cr", "Cr", "Cr", "Cr", "Cr", "Cr", "Cr", "Cr", "Cr", "Cr", "Cr", "Cr", "Cr", "Cr", "Cr", "Cr", "Cr", "Cr", "Cr", "Cr", "Cr", "Cr", "Cr", "Cr", "Cr", "Cr", "Cr", "Cr", "Cr", "Cr", "Cr", "Cr", "Cr", "Cr", "Cr", "Cr", "Cr", "Cr", "Cr", "Cr", "Cr", "Cr", "Cr", "Cr", "Cr", "Cr", "Cr", "Cr", "Cr", "Cr", "Cr", "Cr", "Cr", "Cr", "Cr", "Cr", "Cr", "Cr", "Cr", "Cr", "Cr", "Cr"], "positions_angstrom": [[-3.056, -7.952, 5.793], [-3.056, -2.47, 5.793], [-3.056, -13.433, 5.793], [-4.305, -9.14, 6.017], [-4.305, -3.659, 6.017], [-4.305, -14.622, 6.017], [-2.626, -6.322, 5.5], [-2.626, -0.841, 5.5], [-2.626, -11.803, 5.5], [-2.765, -10.763, 7.557], [-2.765, -5.282, 7.557], [-2.765, -16.244, 7.557], [-0.005, -8.082, 7.788], [-0.005, -2.601, 7.788], [-0.005, -13.563, 7.788], [-0.364, -5.63, 7.71], [-0.364, -0.149, 7.71], [-0.364, -11.111, 7.71], [-2.316, -8.26, 7.572], [-2.316, -2.779, 7.572], [-2.316, -13.741, 7.572], [-3.9, -6.669, 9.303], [-3.9, -1.188, 9.303], [-3.9, -12.15, 9.303], [-4.266, -9.396, 9.35], [-4.266, -3.915, 9.35], [-4.266, -14.877, 9.35], [-2.745, -8.2, 9.644], [-2.745, -2.719, 9.644], [-2.745, -13.682, 9.644], [-5.502, -10.956, 9.578], [-5.502, -5.475, 9.578], [-5.502, -16.438, 9.578], [-1.515, -9.705, 9.857], [-1.515, -4.224, 9.857], [-1.515, -15.186, 9.857], [-1.212, -7.02, 9.954], [-1.212, -1.539, 9.954], [-1.212, -12.501, 9.954], [-2.72, -5.584, 11.526], [-2.72, -0.103, 11.526], [-2.72, -11.066, 11.526], [-0.019, -8.338, 11.596], [-0.019, -2.857, 11.596], [-0.019, -13.819, 11.596], [-5.131, -10.913, 11.536], [-5.131, -5.432, 11.536], [-5.131, -16.394, 11.536], [-3.13, -8.176, 11.57], [-3.13, -2.695, 11.57], [-3.13, -13.657, 11.57], [-1.256, -6.974, 13.217], [-1.256, -1.493, 13.217], [-1.256, -12.455, 13.217], [-1.498, -9.715, 13.217], [-1.498, -4.234, 13.217], [-1.498, -15.196, 13.217], [0.0, -10.962, 13.499], [0.0, -5.481, 13.499], [0.0, 0.0, 13.499], [-2.754, -8.222, 13.499], [-2.754, -2.74, 13.499], [-2.754, -13.703, 13.499], [-4.243, -9.475, 13.791], [-4.248, -3.996, 13.787], [-4.25, -14.96, 13.781], [-4.014, -6.734, 13.789], [-4.021, -1.261, 13.784], [-4.021, -12.216, 13.788], [-2.79, -10.847, 15.459], [-2.772, -5.371, 15.443], [-2.793, -16.358, 15.436], [-5.468, -8.1, 15.441], [-5.485, -2.647, 15.443], [-5.489, -13.591, 15.4], [-0.362, -5.506, 15.44], [-0.394, -0.057, 15.416], [-0.393, -10.967, 15.427], [-2.37, -8.268, 15.467], [-2.397, -2.803, 15.459], [-2.389, -13.768, 15.442], [-3.942, -6.665, 17.125], [-4.008, -1.227, 17.1], [-4.051, -12.216, 17.042], [-4.28, -9.428, 17.11], [-4.293, -3.961, 17.174], [-4.312, -14.96, 17.077], [-2.706, -8.239, 17.429], [-2.738, -2.747, 17.428], [-2.77, -13.723, 17.365], [-5.506, -10.943, 17.337], [-5.475, -5.486, 17.37], [-5.535, -0.02, 17.329], [-1.526, -9.78, 17.745], [-1.51, -4.288, 17.686], [-1.534, -15.258, 17.675], [-1.125, -7.04, 17.654], [-1.213, -1.533, 17.634], [-1.244, -12.47, 17.618], [-2.513, -5.687, 19.389], [-2.724, -0.142, 19.403], [-2.556, -11.272, 19.5], [0.15, -8.362, 19.314], [0.105, -2.774, 19.293], [0.051, -13.789, 19.142], [-5.124, -10.918, 19.307], [-5.324, -5.489, 19.443], [-5.223, -16.528, 19.348], [-3.051, -8.033, 19.318], [-3.081, -2.584, 19.323], [-3.151, -13.661, 19.232], [-5.926, -8.179, 21.599], [-5.941, -2.864, 21.592], [-6.63, -12.663, 21.064], [-1.994, -10.259, 21.626], [-1.686, -5.572, 21.721], [-1.906, -17.136, 21.599], [0.377, -11.433, 21.123], [0.696, -5.505, 21.236], [0.057, 0.494, 21.159], [-6.053, -21.961, 23.317], [-5.992, -17.842, 22.878], [-6.013, -13.798, 22.74], [-5.999, -26.101, 22.866], [-8.788, -21.964, 22.951], [-8.687, -17.911, 22.94], [-8.777, -13.762, 22.984], [-8.7, -26.004, 22.973], [-7.304, -23.91, 22.832], [-7.312, -20.016, 22.819], [-7.355, -15.743, 22.995], [-7.317, -11.756, 22.87], [-4.647, -23.996, 22.974], [-4.652, -19.933, 22.971], [-4.537, -15.813, 23.238], [-4.51, -11.677, 23.273], [-5.975, -24.045, 25.117], [-5.972, -19.888, 25.117], [-5.97, -15.806, 25.109], [-5.971, -11.687, 25.096], [-8.726, -24.016, 25.086], [-8.725, -19.915, 25.08], [-8.698, -15.805, 25.134], [-8.69, -11.69, 25.134], [-7.375, -21.966, 25.181], [-7.343, -17.882, 25.06], [-7.326, -13.739, 25.054], [-7.347, -26.067, 25.051], [-4.577, -21.966, 25.169], [-4.59, -17.884, 25.098], [-4.583, -13.748, 25.132], [-4.594, -26.047, 25.111], [-5.966, -21.967, 27.214], [-5.966, -17.856, 27.214], [-5.966, -13.746, 27.214], [-5.966, -26.078, 27.214], [-8.72, -21.967, 27.214], [-8.72, -17.856, 27.214], [-8.72, -13.746, 27.214], [-8.72, -26.078, 27.214], [-7.343, -24.022, 27.215], [-7.343, -19.912, 27.215], [-7.343, -15.801, 27.215], [-7.343, -11.69, 27.215], [-4.589, -24.022, 27.215], [-4.589, -19.912, 27.215], [-4.589, -15.801, 27.215], [-4.589, -11.69, 27.215], [-5.966, -24.022, 29.297], [-5.966, -19.912, 29.297], [-5.966, -15.801, 29.297], [-5.966, -11.69, 29.297], [-8.72, -24.022, 29.297], [-8.72, -19.912, 29.297], [-8.72, -15.801, 29.297], [-8.72, -11.69, 29.297], [-7.343, -21.967, 29.297], [-7.343, -17.856, 29.297], [-7.343, -13.746, 29.297], [-7.343, -26.078, 29.297], [-4.589, -21.967, 29.297], [-4.589, -17.856, 29.297], [-4.589, -13.746, 29.297], [-4.589, -26.078, 29.297]]}, "notes_on_the_results": {"warnings": ["This interface has reacted: the film has pulled 5 O out of place, breaking each one's shortest bond to the ceramic.", "The film wasn't laid on the reconstruction whose surface energy is given, but on a costlier one. On the lower one its height, its structure and any barrier could differ a good deal."], "why_null": "Values of work_of_adhesion_J_per_m2, work_to_part_J_per_m2, work_to_part_before_sides_relax_J_per_m2, work_to_part_by_PET_MAD_J_per_m2, given_back_as_sides_relax_J_per_m2, contact_angle_degrees, electron_barrier_with_HSE06_edges_eV and barrier_range_over_the_middle_atoms_eV that aren't known to be sound are left out."}, "run_times": ["search of a film's placings with PET-MAD (184 atoms): 349 s on 16 vCPUs (AMD EPYC).", "r²SCAN+rVV10 relaxation of a slab in our DFT code (184 atoms): 2,158 s on 60 vCPUs (Intel Xeon).", "r²SCAN+rVV10 relaxation of a slab in our DFT code, 6 runs (64 to 120 atoms): 115 to 3,421 s each on 16 vCPUs (AMD EPYC, Intel Xeon).", "r²SCAN+rVV10 levels of a slab in our DFT code (184 atoms): 305 s on 60 vCPUs (AMD EPYC)."]}